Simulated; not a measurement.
{"formula": "V5P6O24Te", "space_group": "P1", "property": "relaxed structure and formation energy", "method": {"name": "r²SCAN+U (U = 1 eV on V)", "program": "dft", "known_error": "On oxides and halides with a U in our tests, it missed measured formation enthalpies by 0.03 eV per atom and volumes by 1% on average. Its competing phases and elements may have used any of our builds. Put on one zero, their energies agreed within 0.13 meV per atom in nine of ten, but about one magnetic run in fifty ended in another state."}, "notes": ["A learned potential took the relaxation's first steps, and DFT finished it. No distortion of lower symmetry was looked for, except any that an order of spins or orbitals brings, so the crystal may be unstable against one.", "The values with spin–orbit coupling rest on a further run, with no atom moved and the spins started along c. All the others leave it out.", "The hull is built from a list of measured and predicted phases of these elements, in the same method. Most of those were relaxed by a learned potential and then loosely by DFT, which in a few left the potential's cell as it was.", "The energies of the metals with a U, and of O₂, F₂ and Cl₂, each have a shift that is fitted to measured formation enthalpies.", "The states at the Fermi level are averaged over about 0.1 eV.", "A label such as V1 counts that element's sites, in the structure's order.", "r²SCAN+U can choose the wrong magnetic order, or give one to a crystal that really has none.", "With a U, an order of the d orbitals can distort a crystal far more than it really does."], "caution": "Some of these results are doubtful; see the notes after them.", "structure": {"cell": {"a": 8.371, "b": 8.372, "c": 8.42, "alpha": 62.2, "beta": 62.3, "gamma": 62.28}, "sites": [["V", "1a", 0, 0, 0], ["V", "1a", 0.1409, 0.1382, 0.1419], ["V", "1a", 0.4903, 0.4936, 0.495], ["V", "1a", 0.6397, 0.6376, 0.6413], ["V", "1a", 0.7898, 0.7836, 0.7853], ["P", "1a", 0.0752, 0.692, 0.3911], ["P", "1a", 0.1921, 0.5969, 0.8917], ["P", "1a", 0.3926, 0.0747, 0.697], ["P", "1a", 0.5996, 0.8851, 0.1928], ["P", "1a", 0.6928, 0.3892, 0.0748], ["P", "1a", 0.89, 0.1891, 0.5982], ["O", "1a", 0.0348, 0.6315, 0.8273], ["O", "1a", 0.0562, 0.202, 0.3984], ["O", "1a", 0.078, 0.556, 0.3166], ["O", "1a", 0.0777, 0.8886, 0.238], ["O", "1a", 0.1588, 0.7552, 0.9539], ["O", "1a", 0.2046, 0.3953, 0.0558], ["O", "1a", 0.2386, 0.0785, 0.8914], ["O", "1a", 0.2395, 0.6192, 0.4635], ["O", "1a", 0.3188, 0.0724, 0.563], ["O", "1a", 0.3894, 0.5711, 0.7364], ["O", "1a", 0.3968, 0.0504, 0.2083], ["O", "1a", 0.4618, 0.242, 0.621], ["O", "1a", 0.5524, 0.8803, 0.7219], ["O", "1a", 0.561, 0.3159, 0.0663], ["O", "1a", 0.5685, 0.7275, 0.3895], ["O", "1a", 0.611, 0.4561, 0.2423], ["O", "1a", 0.6353, 0.8262, 0.0332], ["O", "1a", 0.7223, 0.5488, 0.881], ["O", "1a", 0.7328, 0.3853, 0.5707], ["O", "1a", 0.7546, 0.9462, 0.1679], ["O", "1a", 0.8311, 0.0283, 0.6305], ["O", "1a", 0.8796, 0.7151, 0.5493], ["O", "1a", 0.8894, 0.2347, 0.0772], ["O", "1a", 0.9523, 0.1561, 0.7555], ["Te", "1a", 0.2986, 0.2881, 0.2927]], "relaxed_in": "r²SCAN+U (U = 1 eV on V)", "before_relaxation": {"source": "a calculated one from the Materials Project", "space_group": "R3", "cell": {"a": 8.708, "c": 20.885}, "sites": [["V", "3a", 0, 0, 0], ["V", "3a", 0, 0, 0.1404], ["V", "3a", 0, 0, 0.3525], ["V", "3a", 0, 0, 0.4953], ["V", "3a", 0, 0, 0.6385], ["P", "9b", 0.001, 0.6968, 0.7439], ["P", "9b", 0.0076, 0.2938, 0.2473], ["O", "9b", 0.0023, 0.8061, 0.6874], ["O", "9b", 0.0031, 0.783, 0.809], ["O", "9b", 0.0057, 0.8318, 0.4179], ["O", "9b", 0.0179, 0.1898, 0.9261], ["O", "9b", 0.0192, 0.2006, 0.3071], ["O", "9b", 0.1419, 0.4681, 0.8531], ["O", "9b", 0.1685, 0.6757, 0.7375], ["O", "9b", 0.1713, 0.4847, 0.238], ["Te", "3a", 0, 0, 0.8501]]}}, "values": {"formation_energy_eV_per_atom": -2.369, "energy_above_hull_meV_per_atom": 84, "band_gap_eV": 0.0, "states_at_fermi_level_per_eV_per_atom": 0.24, "unenhanced_sommerfeld_coefficient_mJ_per_K2_per_mol_of_atoms": 0.56, "density_g_per_cm3": 3.61, "volume_Å3_per_atom": 12.17, "magnetic_order": "ferrimagnetic", "kind_of_order_is_decided_in_this_method": false, "net_moment_μB_per_formula_unit": 3.0, "formation_energy_with_spin_orbit_eV_per_atom": -2.367, "band_gap_with_spin_orbit_eV": 0.0, "states_at_fermi_level_with_spin_orbit_per_eV_per_atom": 0.24, "dimensions_of_bonding": 3, "is_polar": true, "nearest_neighbours_Å": {"P–O": 1.5, "V–O": 1.94, "O–Te": 2.1}, "neighbours": {"V1 and V3": "6 O at 1.94 to 2.10 Å [VO₆ octahedron, angles 77 to 102°]", "V2 and V4": "6 O at 2.09 to 2.18 Å", "V5": "6 O at 1.94 to 2.03 Å [VO₆ octahedron, angles 76 to 101°]", "P1, P2, P3, P4, P5 and P6": "4 O at 1.50 to 1.61 Å", "O1, O5, O8, O12, O16, O17, O20, O21 and O24": "1 P at 1.50 to 1.51 Å and 1 V at 1.94 to 2.00 Å (P–O–V 147 to 168°)", "O2, O6 and O11": "1 P at 1.60 to 1.61 Å, 1 Te at 2.10 to 2.13 Å and 1 V at 2.17 to 2.18 Å", "O3, O9 and O14": "1 P at 1.52 to 1.53 Å and 1 Te at 2.16 to 2.17 Å (P–O–Te 122 to 126°)", "O4, O7, O10, O13, O15, O18, O19, O22 and O23": "1 P at 1.55 to 1.56 Å and 2 V at 1.99 to 2.16 Å", "Te": "6 O at 2.10 to 2.17 Å"}, "shortest_distances_of_other_pairs_Å": {"V–V": 2.83}, "lowest_mixture_of_other_formulas": [{"formula": "VPO4", "space_group": "Cmcm", "share_of_atoms": 0.812, "formation_energy_eV_per_atom": -2.574, "structure_is_from": "the Materials Project"}, {"formula": "P2Te2O9", "space_group": "Cc", "share_of_atoms": 0.135, "formation_energy_eV_per_atom": -1.856, "structure_is_from": "the Materials Project"}, {"formula": "VP3O9", "space_group": "Cc", "share_of_atoms": 0.045, "formation_energy_eV_per_atom": -2.471, "structure_is_from": "the Materials Project"}, {"formula": "Te", "share_of_atoms": 0.007}], "energy_above_that_mixture_meV_per_atom": 84}, "notes_on_the_results": {"notes": ["The crystal's relaxation began in space group R3 with 36 atoms in the primitive cell, and didn't keep that symmetry.", "Through their 6 O, V1, V3 and V5 each share a face with 1 V, and corners with 6 P. Through its 6 O, V2 shares faces with 1 V and 1 Te, and corners with 6 P. Through its 6 O, V4 shares faces with 2 V, and corners with 6 P. Through its 4 O, each P shares corners with 5 V and 1 Te. Through its 6 O, Te shares a face with 1 V, and corners with 6 P.", "The formation energy is relative to V's fitted energy, black P (measured enthalpies usually start from red P or else from white P, which lies higher), O₂'s fitted energy and trigonal Te.", "No other structure of this formula was found to lie lower.", "The magnetic order is undecided, since the lowest states are too close to rank with confidence.", "Occupations of the d shells' natural orbitals, out of 1 for each spin, with U = 1 eV on V: V2, majority 0.99, 0.98, 0.74, 0.15, 0.14 and minority 0.13, 0.12, 0.04 × 2, 0.03; V1, majority 0.99, 0.98, 0.23, 0.21, 0.13 and minority 0.20, 0.19, 0.10, 0.07 × 2; V5, majority 0.99, 0.91, 0.24, 0.22, 0.15 and minority 0.21, 0.20, 0.10, 0.08, 0.07; V4, majority 0.99, 0.98, 0.50, 0.18, 0.17 and minority 0.15, 0.14, 0.04 × 2, 0.03. Other sites are left out.", "The electrons with a U may settle in several states, and this is the lowest that a search found in this cell. The orbitals with a U have less symmetry than the starting structure, and the atoms were free to follow.", "Any gap is under 0.05 eV. Its Fermi level lies about 0.1 eV below a gap of about 1.1 eV, with 1 hole between them for every 36 atoms.", "With spin–orbit coupling any gap is at most 0.04 eV.", "The crystal comes out as a metal with its U, which suits insulators: a U favours moments, and an order of charges or orbitals that would open a gap can be missed."]}, "run_times": {"relaxation_and_ground_state": ["The learned potential PET-OMat, first guess at the structure, which DFT may not use (36 atoms): 17 s on 4 vCPUs (AMD EPYC).", "r²SCAN+U single point (36 atoms, 3×3×3 k-mesh, spin-polarised): 31 s on 16 vCPUs (AMD EPYC).", "r²SCAN+U search for the lowest filling of the orbitals, 3 runs (36 atoms, spin-polarised, light settings): from 4.0 min (8 k-points) to 37 min (9 k-points) on 4 vCPUs (Intel Xeon), summing to 77 min.", "r²SCAN+U single point, 53 runs: from 17 s (36 atoms, 3×3×3 k-mesh, spin-polarised, light settings) to 6.5 min (72 atoms, 108 k-points, spin-polarised) on 16 vCPUs, summing to 57 min.", "r²SCAN+U relaxation, 12 runs (spin-polarised): from 3.2 min (36 atoms, 6×6×6 k-mesh, 2 steps) to 12 min (36 atoms, 108 k-points, 18 steps) on 16 vCPUs, summing to 75 min.", "r²SCAN+U single point with band energies, 2 runs (36 atoms, 6×6×6 k-mesh, spin-polarised): 2.0 min (bands at 53 k-points) and 4.2 min (bands at 263 k-points) on 16 vCPUs (AMD EPYC).", "r²SCAN+U single point with density of states (36 atoms, 60 k-points, 480-point k-mesh for the density of states, spin-polarised): 4.3 min on 16 vCPUs (AMD EPYC).", "r²SCAN+U+SOC single point with density of states (36 atoms, 60 k-points, 480-point k-mesh for the density of states): 63 min on 16 vCPUs (AMD EPYC).", "r²SCAN+U+SOC single point with band energies (36 atoms, 60 k-points, bands at 20 k-points): 2.8 min on 16 vCPUs (AMD EPYC).", "Together these used 61 vCPU-hours."]}}